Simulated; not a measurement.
{"formula": "La2H2TeS", "space_group": "P-3m1", "property": "band gap", "method": {"name": "HSE06, without phonons or spin–orbit coupling, but for the values that name the coupling", "program": "dft", "known_error": "In our tests on 150 semiconductors to which it gave 1 to 4 eV, HSE06 missed the measured gap by 0.3 eV on average, and was up to about 1 eV too narrow in ionic ones."}, "notes": ["The change that spin–orbit coupling makes to the gap is from HSE06 made self-consistent with it.", "In our tests on 16 gaps under 4 eV, HSE06 with the coupling was 0.2 eV narrower than measured on average, and it can be 1 eV narrower in an ionic crystal."], "structure": {"cell": {"a": 4.154, "c": 8.229}, "sites": [["La", "2d", "1/3", "2/3", 0.2735], ["H", "2d", "1/3", "2/3", 0.7305], ["Te", "1a", 0, 0, 0], ["S", "1b", 0, 0, 0.5]], "relaxed_in": "r²SCAN", "starting_structure": "a calculated one from the Alexandria database"}, "values": {"band_gap_eV": 2.5, "gap_type": "direct", "valence_top_at": "Γ", "conduction_bottom_at": "Γ", "least_direct_gap_eV": 2.5, "band_gap_with_spin_orbit_eV": 2.26, "least_direct_gap_with_spin_orbit_eV": 2.26}, "ground_state": {"method": "r²SCAN", "program": "dft", "energy_above_hull_meV_per_atom": 15, "band_gap_eV": 2.09, "band_gap_with_spin_orbit_eV": 1.88, "magnetic_order": "none"}, "run_times": {"this_property": ["HSE06 single point with band energies (6 atoms, 108 k-points, bands at 2 k-points): 24 s on 16 vCPUs (Intel Xeon).", "HSE06 single point (6 atoms, 36 k-points): 7 s on 16 vCPUs (Intel Xeon).", "HSE06+SOC single point (6 atoms, 36 k-points): 21 s on 16 vCPUs (Intel Xeon).", "Together these used 14 vCPU-minutes."]}}